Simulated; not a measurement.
{"formula": "Sr2HfTiO6", "space_group": "Fm-3m", "property": "dielectric response", "method": {"name": "r²SCAN perturbation theory, at 0 K", "program": "dft"}, "notes": ["The indices and the reflectance, at normal incidence, hold well below the gap and above the vibrations, and the polarisability is by Clausius and Mossotti's relation.", "Tensors have x along a and y in the plane of a and b, and a Born tensor is that of the atom at its site's listed position, with a row for each direction of the field.", "The listed frequencies are harmonic, at Γ and transverse, with each degenerate set given once, and a negative one is imaginary. Stability away from Γ wasn't calculated.", "The values leave out spin–orbit coupling.", "The remaining notes are on the crystal's structure and ground state.", "In a wide-gap oxide of Ti, V, Nb, Ta, Mo or W, the gap in r²SCAN is typically 0 to 15% below the measured edge of absorption, by our tests."], "caution": "Some of these results are doubtful; see the notes after them.", "values": {"static_permittivity": null, "electronic_permittivity": 4.73, "ionic_permittivity": null, "refractive_index": 2.17, "principal_refractive_indices": [2.174, 2.174, 2.174], "birefringence": 0.0, "reflectance_below_the_gap": 0.137, "electronic_polarisability_Å3_per_formula_unit": 17.1, "static_permittivity_tensor": null, "electronic_permittivity_tensor": [[4.73, 0, 0], [0, 4.73, 0], [0, 0, 4.73]], "born_charges_e": [{"site": "Sr", "mean": 2.53}, {"site": "Hf", "mean": 6.29}, {"site": "Ti", "mean": 6.38}, {"site": "O", "mean": -2.96, "tensor": [[-5.07, 0, 0], [0, -1.9, 0], [0, 0, -1.9]]}], "infrared_active_frequencies_cm-1": [84, 176, 353, 559], "permittivity_that_each_adds": null, "other_optical_frequencies_cm-1": [-132, 111, 201, 414, 571, 861], "highest_polar_longitudinal_frequency_cm-1": 770}, "structure": {"cell": {"a": 8.02}, "sites": [["Sr", "8c", 0.25, 0.25, 0.25], ["Hf", "4a", 0, 0, 0], ["Ti", "4b", 0.5, 0.5, 0.5], ["O", "24e", 0.2565, 0, 0]], "relaxed_in": "r²SCAN", "starting_structure": "a calculated one from the Alexandria database"}, "ground_state": {"method": "r²SCAN", "program": "dft", "energy_above_hull_meV_per_atom": 23, "magnetic_order": "none"}, "notes_on_the_results": {"notes": ["The static permittivity is too unsure to count as a result. A vibration at Γ is imaginary, at 132i cm⁻¹, so in r²SCAN the crystal would distort, unless zero-point motion or heat holds it. The ions' response holds only at a minimum. Moving the atoms along the vibration at 132i cm⁻¹ would lower the space group to I4/m, R-3 or C2/m, or further, depending on how its components are combined. As calculated, the static permittivity would be 112.", "The lowest optical vibration's kinetic energy is 100% O, and the highest one's 100% O.", "The structure's symmetry forbids piezoelectricity."], "on_the_method": {"known_error": "In our tests against measurements, in r²SCAN, electronic permittivities under 5, in transition metals' compounds, were typically 10% off (4 crystals)."}}, "run_times": {"this_property": ["r²SCAN DFPT Γ-point phonons, permittivity and Born charges with their ground state (10 atoms, 4×4×4 k-mesh, further k-points of its own for the field's response): 42 s on 4 vCPUs (AMD EPYC)."]}}